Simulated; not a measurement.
{"formula": "Li5RuO5", "space_group": "C2/m", "property": "refractive index and optical absorption", "method": {"name": "r²SCAN by independent particles, moved to HSE06's gap, without excitons, local fields, phonons or spin–orbit coupling", "program": "dft", "known_error": "We have no test on magnets, and in our tests on 54 other crystals with direct gaps over 1.2 eV, it missed the refractive index measured below the gap by 3% on average."}, "notes": ["In a magnet one shift for all transitions is crude, and those within an ion's own shell, which colour many such crystals, are missing.", "The onsets share the error of HSE06's gap. In our one test on a magnet of a 4d or 5d metal HSE06's gap was about 2 eV wider than the measured one, and in 44 magnetic insulators of 3d metals it missed by 0.7 eV on average.", "The remaining notes are on the crystal's structure and ground state.", "r²SCAN can choose the wrong magnetic order, or give one to a crystal that really has none."], "caution": "The crystal's structure or ground state is in some doubt; see the notes after the results.", "structure": {"cell": {"a": 9.583, "b": 3.873, "c": 5.748, "beta": 108.5}, "sites": [["Li", "2a", 0, 0, 0], ["Li", "4i", 0.2907, 0, 0.1579], ["Li", "4i", 0.3083, 0, 0.6385], ["Ru", "2c", 0, 0, 0.5], ["O", "2d", 0, 0.5, 0.5], ["O", "4i", 0.1456, 0, 0.3263], ["O", "4i", 0.1549, 0, 0.8182]], "relaxed_in": "r²SCAN", "starting_structure": "a calculated one from the Alexandria database"}, "values": {"refractive_index_at_long_wavelengths": 2.2, "electronic_permittivity": 4.84, "refractive_index_at_589_nm": 2.38, "refractive_index_at_589_nm_by_polarisation": {"at 5° from a": 2.24, "nearly perpendicular to the ab plane": 2.29, "along b": 2.6}, "birefringence_at_long_wavelengths": 0.213, "birefringence_at_589_nm": 0.362, "abbe_number": 6.7, "onset_of_direct_absorption_at_1_per_μm_eV": 2.87, "onset_above_band_gap_eV": 0.09, "onset_of_direct_absorption_at_10_per_μm_eV": 3.14, "direct_absorption_at_589_nm_per_μm": 0, "efficiency_of_an_ideal_solar_cell_0.5_μm_thick_by_direct_absorption_percent": 6.1}, "ground_state": {"method": "r²SCAN", "program": "dft", "energy_above_hull_meV_per_atom": 5, "magnetic_order": "antiferromagnetic"}, "notes_on_the_results": {"notes": ["Every transition is moved up by 1.39 eV, which makes the least direct gap 2.84 eV, as in HSE06. The band gap in HSE06 is 2.77 eV, and without phonons nothing is absorbed between the two.", "The transition across r²SCAN's least direct gap is weak: its Kane energy 2|p|²/m is 0.06 eV, as a mean over polarisations. No transition at that point up to 3.0 eV higher has a mean Kane energy of 1 eV.", "Some polarisation reaches 1 per μm at 2.85 eV, and at 3.01 eV all of them do, a spread of 0.16 eV. The first polarisation lies at 23° from b and the last at 29° from a, 88° apart.", "Up to 10 eV, the mean ε₂, smoothed by 0.1 eV, has peaks of 7.9 at 3.3 eV, 6.3 at 4.4 eV and 5.3 at 7.7 eV.", "Sunlight (AM1.5G) offers 3.3 mA/cm² above the band gap of 2.77 eV, of which a film 500 nm thick on a mirror, with no reflection at its front, absorbs 2.7 by direct transitions. With only the radiative loss of a perfect absorber with that gap, a film's efficiency would be 6.1%.", "The remaining notes are on the crystal's structure and ground state.", "Without a U, the gap in r²SCAN of a compound with moments on an open d shell can be several times too narrow.", "The ground state leaves out spin–orbit coupling, which is strong on Ru, and can change or remove the moments, and with them the order and any gap."]}, "run_times": {"this_property": ["HSE06 single point with band energies (22 atoms, 36 k-points, bands at 6 k-points, spin-polarised): 17 s on 16 vCPUs (AMD EPYC).", "r²SCAN single point with independent-particle optics (22 atoms, 210 k-points, 123 bands, k·p interpolation between the k-points, spin-polarised): 30 s on 16 vCPUs (AMD EPYC).", "r²SCAN single point with independent-particle optics (22 atoms, 210 k-points, 1 k-point for the optics, 37 empty bands, spin-polarised): 21 s on 16 vCPUs (Intel Xeon).", "Together these used 18 vCPU-minutes."]}}